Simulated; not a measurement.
{"formula": "CsNdTa2O7", "space_group": "P4/mmm", "property": "Seebeck coefficient against doping and temperature", "of": {"carriers": "electrons"}, "method": {"name": "Boltzmann equation at a constant relaxation time, on HSE06's bands without spin–orbit coupling, as our own script fitted them to its levels and r²SCAN's", "program": "Our DFT code and BoltzTraP2 26.3.1", "known_error": "In our only tests with gaps over 1 eV in r²SCAN, on three oxides and TiCoSb, whose gaps reach 2.2 eV, it fell short of all 14 measured coefficients, typically by a third. Those tests were with spin–orbit coupling."}, "notes": ["BoltzTraP2 interpolated the bands from 179 k-points that symmetry leaves distinct, and misses further points near the edges by about 1 meV.", "Each mass is that of one parabolic band with as many electrons and the same conductivity or Seebeck coefficient.", "While one sign of carrier conducts, the coefficient depends on how the relaxation time changes with energy, and not on its length. The second set of values has scattering in proportion to the density of states, which in doped crystals missed measurements by more, nearly always falling short, and sometimes had the wrong sign.", "The highest power factor is sought among the dopings of 10¹⁷ to 10²¹ per cm³ that give the coefficient the carriers' own sign, and leave the Fermi level within 0.5 eV of the gap.", "Doping only moves the Fermi level in the static crystal's bands, which is crude at 10²¹ per cm³. Phonon drag and polarons are left out, and whether the crystal can be so doped or so heated isn't calculated.", "The remaining notes are on the crystal's structure and ground state.", "Nd is calculated as trivalent, with its 4f electrons held in the core, so their moment and levels are left out. Its PAW file is pslibrary's, regenerated with an added f projector that was set by agreement with VASP.", "The gap in r²SCAN is usually too narrow, but the 4f levels that are left out, above all Pr's and Tb's, can really lie inside a wide gap, and make the real one narrower still.", "The ground state's values with spin–orbit coupling are our DFT code's without it, plus the changes that VASP finds in r²SCAN, since our DFT code can't add it with our PAW files that hold 4f electrons in the core."], "caution": "Some of these results are doubtful; see the notes after them.", "structure": {"cell": {"a": 3.882, "c": 11.376}, "sites": [["Cs", "1a", 0, 0, 0], ["Nd", "1b", 0, 0, 0.5], ["Ta", "2h", 0.5, 0.5, 0.3036], ["O", "1d", 0.5, 0.5, 0.5], ["O", "2h", 0.5, 0.5, 0.1467], ["O", "4i", 0, 0.5, 0.3417]], "relaxed_in": "r²SCAN", "starting_structure": "a calculated one from the Open Quantum Materials Database"}, "values": {"net_doping_per_cm3": [1e+18, 1e+19, 1e+20, 1e+21], "seebeck_coefficient_microvolt_per_K": {"300 K": [-466, -268, -82, -19], "600 K": [-531, -333, -143, -38], "900 K": [-578, -380, -189, -55]}, "seebeck_coefficient_with_scattering_by_density_of_states_microvolt_per_K": {"300 K": [-461, -263, -76, -15], "600 K": [-515, -316, -117, -29], "900 K": [-546, -347, -149, -40]}, "seebeck_coefficient_by_axis_microvolt_per_K": {"a": {"300 K": [-466, -268, -82, -19], "600 K": [-531, -333, -143, -38], "900 K": [-578, -380, -189, -55]}, "c": {"300 K": [-380, -180, -2, -62], "600 K": [-460, -265, -130, -115], "900 K": [-569, -376, -235, -160]}}, "conductivity_over_relaxation_time_1e18_per_ohm_m_s": {"300 K": [0.057, 0.57, 5.5, 44], "600 K": [0.056, 0.55, 5.4, 44], "900 K": [0.054, 0.53, 5.2, 43]}, "conductivity_over_relaxation_time_by_axis_1e18_per_ohm_m_s": {"a": {"300 K": [0.086, 0.86, 8.3, 66], "600 K": [0.083, 0.83, 8.1, 66], "900 K": [0.08, 0.8, 7.8, 65]}, "c": {"300 K": [1.1e-06, 9.1e-06, 2.7e-05, 0.00054], "600 K": [5.2e-07, 4.9e-06, 2.9e-05, 0.00066], "900 K": [4.1e-07, 4e-06, 3.4e-05, 0.00083]}}, "fermi_level_above_the_conduction_band_bottom_eV": {"300 K": [-0.09, -0.02, 0.08, 0.48], "600 K": [-0.21, -0.09, 0.07, 0.47], "900 K": [-0.36, -0.17, 0.04, 0.47]}, "conductivity_mass_in_electron_masses": {"300 K": [0.49, 0.49, 0.51, 0.64], "600 K": [0.51, 0.51, 0.52, 0.64], "900 K": [0.53, 0.53, 0.54, 0.65]}, "seebeck_mass_in_electron_masses": {"300 K": [0.81, 0.78, 0.61, 0.62], "600 K": [0.67, 0.66, 0.61, 0.63], "900 K": [0.64, 0.64, 0.63, 0.62]}, "highest_power_factor_over_relaxation_time_1e10_W_per_m_K2_s": {"300 K": 5.2, "600 K": 11, "900 K": 20}, "doping_at_that_power_factor_per_cm3": {"300 K": 3e+19, "600 K": 8e+19, "900 K": 3e+20}, "seebeck_coefficient_at_that_power_factor_microvolt_per_K": {"300 K": -170, "600 K": -160, "900 K": -122}, "gap_of_these_bands_eV": 3.65}, "ground_state": {"method": "r²SCAN", "program": "our DFT code", "energy_above_hull_meV_per_atom": 32, "magnetic_order_without_4f_moments": "none"}, "notes_on_the_results": {"notes": ["The bands are r²SCAN's, corrected by a fit to HSE06's own levels at 58 k-points. Near the edges the fit misses a point that is left out of it by about 2 meV, on average.", "The bands have a gap of 3.65 eV, against a gap of 2.62 eV in r²SCAN. The 4f electrons of Nd are held in the core. That leaves out their moments, which would scatter the carriers, and their levels, which may lie in the gap and trap them.", "Within 0.3 eV of their bottom, the conduction bands have minima at Γ (one valley) and at Z (one valley, 0.24 eV higher). Valleys with a barrier of under 15 meV between them count as one.", "These bands leave out spin–orbit coupling, which our DFT code can't give with the PAW files that we made to hold 4f in the core. It would change the coefficient wherever it splits or moves a band's edge. In VASP's r²SCAN, the bands have a gap of 2.59 eV with it, and a gap of 2.62 eV without.", "The values without an axis are for grains of all orientations side by side. It can conduct under 5% as well along c as it does at best, so the coefficient there is of little use."]}, "run_times": {"this_property": ["Our DFT code, r²SCAN single point with band energies, 4 runs (11 atoms, 50 k-points): from 11 s (bands at 10 k-points) to 20 s (bands at 115 k-points) on 4 vCPUs (AMD EPYC), summing to 58 s.", "Gaussian-process model of a hybrid's correction to the bands, 3 runs: 1 to 2 s each on 4 vCPUs (AMD EPYC), summing to 5 s.", "Our DFT code, HSE06 single point with band energies, 2 runs (11 atoms, 36 k-points, light settings): 1.9 min (bands at 20 k-points) and 2.4 min (bands at 28 k-points) on 16 vCPUs (AMD EPYC).", "BoltzTraP2, band interpolation and Boltzmann transport (11 atoms, 9 bands, 179 irreducible k-points): 5 s on 4 vCPUs (AMD EPYC).", "BoltzTraP2, band interpolation and search for valleys (11 atoms, 9 bands, 179 irreducible k-points): 3 s on 4 vCPUs (AMD EPYC).", "Together these used 74 vCPU-minutes."]}}